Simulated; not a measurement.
{"step": "H in the N vacancy → the vacancy + H on a nearby anion, in a cell of charge +2", "site": "a vacancy of N", "place": "1.5 Å into the GaN from interface 1, the Ga face, (0001), of GaN under Al₂O₃", "stack": "Al₂O₃ on GaN(0001)", "series": ["the reactions of one N vacancy (at N124, a vacancy of N) in a stack of Al₂O₃ on GaN(0001), by the reagent", "the step H in the N vacancy → the vacancy + H on a nearby anion, in a cell of charge +2, at the N vacancy of GaN in a stack of Al₂O₃ on GaN(0001), by its depth at interface 1, the Ga face, (0001), of GaN under Al₂O₃"], "model": "The clean cell has 285 atoms and is 11.5 × 11.5 Å in the plane. It repeats 13 Å of GaN and 11 Å of amorphous Al₂O₃, with no vacuum. The cell is a periodic stack of 13 Å of GaN(0001), at its own r²SCAN lattice in the plane, and 11 Å of amorphous Al₂O₃, of about 3.2 g/cm³. The channel's two faces have 14 Ga–O, 12 N–Al, 3 N–H and 1 Ga–H bonds. The film has just enough oxygen to close every shell. The learned potentials NEP89 and PET-MAD melted the film and cooled it over about 110 ps, with restraints that kept the faces' chosen bonds, the layers and a small dipole, and hindered its crystallising. It was chosen from several such quenches for a clean gap and a weak field in the channel, in r²SCAN. r²SCAN made and undid 24 defects in it, to let it settle, and relaxed its atoms and its period. A real interface has many local structures, and this is only one model. The disorder of so small a cell leaves a built-in field of about 0.9 V/nm in the film, in HSE06, which shifts its levels with depth. The Al₂O₃ has partly ordered, following the crystal, with its O in five planes, so it is no true glass, though its band edges are taken as the glass's.", "method": "Plane-wave PAW DFT in our DFT code, with waves that fade out about a cutoff of 510 eV and end at 561, the one k-point (¼, ¼, ¼) and 0.01 eV of Gaussian smearing. A model of springs sketched routes for this step, with its possible partners and the sides from which they meet. A learned potential followed those, and proposed 4 routes. The meta-GGA r²SCAN took a single point at each one's top, and relaxed the ends of each, with all atoms free in a fixed lattice. It ran a climbing-image nudged elastic band of five inner images on 2 of them, and the one with about the lowest top is given, with a preference for the named bonds and for low ends. The screened hybrid HSE06 then relaxed that route's ends and band again. The values in the double range-separated hybrid HISS are single points on HSE06's structures. A charge's periodic images are removed by this study's own solution of Komsa and Pasquarello's model for layered dielectrics. A band edge is the bulk's in the same functional, lined up by the potential in its layer. Every functional's start, top and end were solved with a search for lower electronic states. This is one step at one site of one model, and another mechanism can be lower. The energies have no vibrations, tunnelling or temperature.", "known_errors": "Against 10 measured activation energies of H₂'s reaction with dangling bonds and of the H's loss, with zero-point terms, HSE06 was 0.35 eV off on average (16% of their size). That missed our marks, but beat predicting no change between like cases. The others' mean misses were: HISS 0.36 eV (17%), r²SCAN 0.39 eV (18%). At the Si and Ge of a channel, its barriers counted from H₂ in the gas were on average 0.33 eV too low (21%), and its energies to free an H atom 0.48 eV too high (18%). Some of the measured barriers count from H₂ dissolved in the oxide, which could move that first error by 0.1 eV (6%) either way. Those are all in Si, SiGe, SiC or SiO₂, and no other material's, passivant's or step's energy was checked. In 162 cases drawn at random, a wider search from another seed found a top over 0.1 eV lower in r²SCAN for 11, by up to 1.05 eV (65% of its barrier). In 124 cases, VASP's r²SCAN barrier on the same structures differed by 0.01 eV on average (0.9%).", "notes": ["In HSE06 the path passes a well of at least 0.21 eV, so it is more than one step, and only one of its tops was climbed."], "conventions": "The reaction energy is the end's less the start's. Each is this route's own local minimum, with the reactants or the products side by side, and their lowest form can lie well under it. Atoms keep their numbers in the clean stack, but for added ones and the site's own H, which follow those, and z runs across the layers. Each near atom is given in one periodic image, so a bond may cross the cell's edge. An IAO charge is an atom's charge in our DFT code's intrinsic atomic orbitals. This thin cell's gap is wider than the bulk's, so it can hold a carrier on atoms that it would leave in a thick layer.", "bonds_in_HSE06": {"broken": ["Ga138–H286", "O154–Al275"], "formed": ["O154–H286"]}, "barrier_eV": {"HSE06": 1.17, "HISS": 1.3, "r²SCAN": 1.21}, "reverse_barrier_eV": {"HSE06": 1.12, "HISS": 1.08, "r²SCAN": 1.06}, "reaction_energy_eV": {"HSE06": 0.05, "HISS": 0.21, "r²SCAN": 0.15}, "agreement_of_the_functionals": {"spread_of_the_barrier": "0.13 eV, or 11% of HSE06's barrier", "all_give_the_reaction_energy_one_sign": true}, "paths": {"HSE06": {"distance_along_it_angstrom": [0.0, 1.84, 3.17, 4.44, 5.95, 7.17, 8.56], "uncorrected_energy_eV": [0.0, 0.03, 1.22, 0.45, 0.22, 0.43, 0.03], "lengths_angstrom": {"Ga138–H286": [1.8, 1.9, 2.02, 2.91, 3.99, 4.19, 4.12], "Ga139–H286": [2.58, 2.75, 2.32, 2.38, 2.44, 2.48, 2.64], "O154–Al275": [2.07, 2.35, 3.27, 3.19, 2.71, 2.64, 2.49], "O154–H286": [3.07, 2.91, 1.33, 0.98, 0.97, 1.0, 0.98]}}, "r²SCAN": {"distance_along_it_angstrom": [0.0, 1.56, 3.01, 4.27, 5.46, 6.76, 8.14], "uncorrected_energy_eV": [0.0, 0.11, 1.26, 0.58, 0.36, 0.56, 0.13], "lengths_angstrom": {"Ga138–H286": [1.8, 1.82, 2.01, 2.93, 3.83, 4.19, 4.1], "Ga139–H286": [2.57, 2.74, 2.32, 2.37, 2.42, 2.48, 2.62], "O154–Al275": [2.07, 2.25, 3.24, 3.14, 2.77, 2.64, 2.46], "O154–H286": [3.07, 2.95, 1.32, 0.98, 0.98, 1.0, 0.98]}}}, "hydrogen's_vibrations_in_r²SCAN": {"moving_atoms_with_all_others_held": ["H286"], "harmonic_modes_per_cm": {"start": [696, 743, 1057], "top": ["1245i", 890, 1090], "end": [621, 1038, 3387]}, "zero_point_energy_to_add_eV": {"barrier": {"H": -0.032, "D": -0.023}, "reverse_barrier": {"H": -0.19, "D": -0.134}, "reaction_energy": {"H": 0.158, "D": 0.112}}}, "rates": {"about": "Estimates as (kT/h) exp(−barrier/kT), with any zero-point term above, and with no entropy or tunnelling. They are for atoms that already lie as at that end, so the supply of a reactant isn't in them. A barrier under 0.15 eV has none, nor has a path with no top between its ends, or an end that is held or that lies over a dip. The isotope ratio is from the harmonic partition functions of the modes above. An error of 0.1 eV is a factor of 18 at 125 °C, and of 6 at 400 °C.", "forward at 125 °C": {"log10_per_second": {"HSE06": -1.5, "HISS": -3.1, "r²SCAN": -2.0}, "spread_in_decades": 1.6, "rate_over_that_with_D_for_every_moving_H": 1.5}, "forward at 400 °C": {"log10_per_second": {"HSE06": 4.6, "HISS": 3.7, "r²SCAN": 4.3}, "spread_in_decades": 0.9, "rate_over_that_with_D_for_every_moving_H": 1.4}, "reverse at 125 °C": {"log10_per_second": {"HSE06": 1.1, "HISS": 1.7, "r²SCAN": 1.9}, "spread_in_decades": 0.8, "rate_over_that_with_D_for_every_moving_H": 5.3}, "reverse at 400 °C": {"log10_per_second": {"HSE06": 6.2, "HISS": 6.5, "r²SCAN": 6.6}, "spread_in_decades": 0.4, "rate_over_that_with_D_for_every_moving_H": 2.8}}, "electrons_in_HSE06": {"gap of GaN, eV": 3.21, "start": {"iao_charges": {"H286": -0.17, "Ga138": 0.85, "Ga139": 1.0, "Ga142": 0.92, "Ga109": 0.89, "O154": -0.8}, "localised orbitals over the valence edge of GaN": [{"eV": 3.09, "spin": "both", "filling": 0.0, "largest_shares": {"H286": 0.16, "Ga142": 0.14, "Ga138": 0.11, "N129": 0.05}}]}, "top": {"iao_charges": {"H286": 0.15, "Ga138": 0.79, "Ga139": 1.0, "Ga142": 0.69, "Ga109": 0.86, "O154": -0.8}, "localised orbitals over the valence edge of GaN": [{"eV": -0.27, "spin": "both", "filling": 1.0, "largest_shares": {"H286": 0.22, "O154": 0.18, "Ga142": 0.09, "Ga138": 0.06}}, {"eV": 3.21, "spin": "both", "filling": 0.0, "largest_shares": {"Ga109": 0.18, "H286": 0.1, "Ga138": 0.08, "Ga142": 0.06}}]}, "end": {"iao_charges": {"H286": 0.41, "Ga138": 0.73, "Ga139": 0.67, "Ga142": 0.85, "Ga109": 0.81, "O154": -0.72}, "localised orbitals over the valence edge of GaN": [{"eV": -0.73, "spin": "both", "filling": 1.0, "largest_shares": {"Ga139": 0.09, "Ga138": 0.07, "Ga142": 0.04, "N133": 0.03}}, {"eV": 2.96, "spin": "both", "filling": 0.0, "largest_shares": {"Ga142": 0.22, "Ga138": 0.15, "Ga139": 0.08, "N129": 0.06}}]}}, "ends_in_HSE06": {"start": [{"atom": "H286", "bonds_angstrom": {"Ga138": 1.8}}, {"atom": "Ga138", "bonds_angstrom": {"H286": 1.8, "O153": 1.819, "N123": 1.889, "N133": 1.906}, "bond_angles_degrees": [100.7, 103.4, 106.0, 106.8, 117.5, 120.5]}, {"atom": "Ga139", "bonds_angstrom": {"O154": 1.848, "N125": 1.905, "N134": 1.909}, "bond_angles_degrees": [111.3, 111.6, 136.5]}, {"atom": "Ga142", "bonds_angstrom": {"O157": 1.795, "N129": 1.87, "N128": 1.876}, "bond_angles_degrees": [106.0, 114.4, 117.9]}, {"atom": "Ga109", "bonds_angstrom": {"N94": 1.868, "N97": 1.872, "N93": 1.875}, "bond_angles_degrees": [118.1, 118.1, 119.7]}, {"atom": "O154", "bonds_angstrom": {"Al276": 1.774, "Ga139": 1.848, "Al275": 2.073}, "bond_angles_degrees": [96.7, 122.0, 140.5]}], "end": [{"atom": "H286", "bonds_angstrom": {"O154": 0.978}}, {"atom": "Ga138", "bonds_angstrom": {"O153": 1.852, "N123": 1.917, "N133": 1.925}, "bond_angles_degrees": [98.4, 101.5, 116.7]}, {"atom": "Ga139", "bonds_angstrom": {"N134": 1.93, "N125": 1.943, "O154": 2.152}, "bond_angles_degrees": [105.8, 108.2, 112.5]}, {"atom": "Ga142", "bonds_angstrom": {"O157": 1.813, "N129": 1.878, "N128": 1.888}, "bond_angles_degrees": [104.1, 112.8, 116.0]}, {"atom": "Ga109", "bonds_angstrom": {"N94": 1.886, "N97": 1.887, "N93": 1.889}, "bond_angles_degrees": [115.5, 115.8, 117.7]}, {"atom": "O154", "bonds_angstrom": {"H286": 0.978, "Al276": 1.825, "Ga139": 2.152}, "bond_angles_degrees": [106.6, 109.2, 127.8]}]}, "near_atoms_in_HSE06_angstrom": {"start": {"H286": [0.22, -0.09, -0.93], "O154": [-1.36, 0.89, 1.51], "Ga138": [-0.39, -1.77, -0.66], "Ga142": [2.06, 0.72, -0.55], "Ga139": [-1.54, 1.63, -0.18], "Al276": [-0.75, -0.57, 2.3], "O157": [2.25, 0.59, 1.23], "O153": [-0.49, -1.88, 1.16], "O206": [0.85, -0.74, 3.08], "N134": [-3.02, 0.87, -1.12], "N123": [1.0, -2.92, -1.2], "Ga109": [0.07, 0.13, -3.55], "N125": [-0.81, 3.11, -1.12], "N128": [3.18, -0.6, -1.29], "N129": [2.21, 2.46, -1.22], "O151": [-1.84, 3.64, 1.34], "O234": [-1.87, -1.71, 3.15], "O158": [0.92, 3.88, 1.39], "N94": [-1.28, 1.41, -3.76], "O164": [-4.05, -0.78, 1.46], "Ga119": [-3.03, 0.88, -3.09], "Al275": [-2.57, 2.26, 2.5], "Ga110": [-0.82, 3.18, -3.09], "O197": [-0.94, 2.66, 3.55], "Al230": [-0.49, 4.16, 2.62], "O165": [-4.01, 2.02, 1.24], "Ga136": [-2.14, 4.41, -0.41], "Ga150": [-4.38, 2.23, -0.58], "O267": [-3.44, 0.73, 3.42]}, "top, those over 0.1 Å from the start": {"H286": [0.0, 0.0, 0.0], "O154": [-0.87, 0.29, 0.96], "Ga138": [-0.4, -1.91, -0.53], "Ga142": [1.85, 0.59, -0.56], "Ga139": [-1.56, 1.71, -0.11], "Al276": [-0.66, -1.02, 2.18], "O153": [-0.56, -2.48, 1.24], "O206": [0.87, -0.88, 3.06], "Ga109": [0.07, 0.12, -3.44], "O151": [-1.82, 3.15, 1.19], "O234": [-1.9, -1.46, 3.29], "O158": [0.91, 3.78, 1.34], "Al275": [-2.77, 2.37, 2.61], "O197": [-1.07, 2.71, 3.55], "Al230": [-0.51, 4.07, 2.47], "O165": [-4.13, 2.06, 1.3], "Ga136": [-2.15, 4.39, -0.58], "O267": [-3.48, 0.84, 3.45]}, "end, those over 0.1 Å from the start": {"H286": [-0.46, 1.55, 1.87], "O154": [-1.03, 0.86, 1.47], "Ga139": [-1.16, 1.2, -0.65], "Al276": [-0.67, -0.7, 2.33], "Ga109": [0.06, 0.11, -3.4], "O151": [-1.88, 3.76, 1.42], "Al275": [-2.68, 2.42, 2.49], "Ga136": [-2.12, 4.31, -0.4]}}, "other_routes_in_r²SCAN": ["Its top lies 0.93 eV over the given one's."], "run_times": ["r²SCAN relaxation in our DFT code (285 atoms): 92 s on 16 vCPUs (AMD EPYC).", "r²SCAN single point with a search for lower states in our DFT code, 4 runs (285 atoms): 141 to 316 s each on 16 vCPUs (AMD EPYC, Intel Xeon).", "sketches of the reaction's routes from a model of springs: 4 s on 2 vCPUs (AMD EPYC).", "searches for saddles and their ends with a learned potential, and not DFT (285 atoms): 69 s on one shared H100.", "r²SCAN single point in our DFT code, 4 runs (285 atoms): 41 to 125 s each on 16 vCPUs (AMD EPYC, Intel Xeon).", "r²SCAN relaxation of a reaction's end in our DFT code, 8 runs (285 atoms): 87 to 179 s each on 16 vCPUs (AMD EPYC, Intel Xeon).", "r²SCAN elastic band in our DFT code, 2 runs (285 atoms): 850 to 1,000 s each on 16 vCPUs (AMD EPYC, Intel Xeon).", "HSE06 relaxation in our DFT code (285 atoms): 342 s on 16 vCPUs (AMD EPYC).", "HSE06 single point with a search for lower states in our DFT code (285 atoms): 611 s on 32 vCPUs (AMD EPYC).", "HSE06 relaxation of a reaction's end in our DFT code, 2 runs (285 atoms): 14 s each on one H200.", "HSE06 elastic band in our DFT code (285 atoms): 98 s on one H200.", "HSE06 single point with a search for lower states in our DFT code, 3 runs (285 atoms): 36 to 37 s each on one H200.", "HISS single point with a search for lower states in our DFT code, 3 runs (285 atoms): 52 to 66 s each on one H200.", "HISS single point with a search for lower states in our DFT code (285 atoms): 607 s on 32 vCPUs (AMD EPYC).", "r²SCAN displacements of hydrogen in our DFT code, 3 runs (285 atoms): 158 to 180 s each on 16 vCPUs (AMD EPYC)."]}